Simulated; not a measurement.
{"formula": "EuPO4", "space_group": "P2_1/c", "property": "relaxed structure and ground state", "method": {"name": "r²SCAN+rVV10", "program": "dft", "in_general": "The crystal is relaxed with density functional theory in a plane-wave PAW code, using r²SCAN+rVV10, with spin. That is r²SCAN, a meta-GGA functional, with the nonlocal rVV10 term for dispersion forces. DFT starts from a learned potential's guess (PET-MAD or PET-OMat) where that lies near the starting structure, and from the starting structure too where the guess goes far. A few collinear magnetic orders are tried wherever a moment survives, and the relaxation keeps the starting symmetry unless such an order lowers it. All this is at 0 K, for perfectly ordered crystals, without zero-point energy, spin–orbit coupling or a Hubbard U.", "caveats": ["r²SCAN puts Eu's filled 4f levels too high, which narrows the gap of a compound of divalent Eu or closes it, and its volume can be 5% too small. It also binds trivalent Eu too weakly, by about 0.6 eV for each Eu atom beyond its usual error, in our test against measurement."]}, "notes": ["r²SCAN puts Eu's filled 4f levels too high, which narrows the gap of a compound of divalent Eu or closes it, and its volume can be 5% too small. It also binds trivalent Eu too weakly, by about 0.6 eV for each Eu atom beyond its usual error, in our test against measurement."], "caution": "Some of these results are doubtful; see the notes after them.", "values": {"volume_Å3_per_atom": 11.72, "density_g_per_cm3": 5.83, "formation_energy_eV_per_atom": -3.043, "cohesive_energy_eV_per_atom": 5.93, "band_gap_eV": 0.4, "least_direct_gap_eV": 0.42, "magnetic_order": "ferromagnetic", "net_spin_moment_μB_per_formula_unit": 6.0, "largest_atomic_spin_moment_μB": 5.99}, "structure": {"cell": {"a": 6.342, "b": 6.877, "c": 8.031, "beta": 126.56}, "sites": [["Eu", "4e", 0.1808, 0.159, 0.2775], ["P", "4e", 0.3115, 0.6636, 0.1972], ["O", "4e", 0.1197, 0.6625, 0.617], ["O", "4e", 0.1905, 0.5055, 0.2517], ["O", "4e", 0.3383, 0.6048, 0.026], ["O", "4e", 0.4056, 0.2135, 0.1209]], "relaxed_in": "r²SCAN+rVV10", "starting_structure": "a measured one from the Crystallography Open Database", "before_relaxation": {"space_group": "P2_1/c", "cell": {"a": 6.349, "b": 6.862, "c": 8.017, "beta": 126.26}, "sites": [["Eu", "4e", 0.1839, 0.156, 0.2815], ["P", "4e", 0.3101, 0.6615, 0.1971], ["O", "4e", 0.1184, 0.665, 0.6167], ["O", "4e", 0.1896, 0.5012, 0.2487], ["O", "4e", 0.3373, 0.6022, 0.0257], ["O", "4e", 0.4085, 0.2135, 0.1204]]}}, "measured": ["Measured at an unlisted temperature: a = 6.349 Å, b = 6.862 Å, c = 8.017 Å and β = 126.26° (Ni et al., American Mineralogist 80, 21, 1995; COD 9001652). The relaxed volume is 0.1% smaller. In the measured cell, the relaxed fractional coordinates put every atom within 0.04 Å of its measured place."], "notes_on_the_results": {"notes": ["Relaxed EuPO₄: space group P2_1/c, 24 atoms in the primitive cell, 11.72 Å³ per atom, 5.83 g/cm³", "Neighbours: Eu has 9 O at 2.39 to 2.79 Å [1 more O at 3.14 Å]. P has 4 O (1 at 1.53, 2 at 1.54 and 1 at 1.55 Å). O1 has 1 P at 1.55 Å and 3 Eu (1 at 2.47, 1 at 2.54 and 1 at 2.79 Å). O2 has 1 P at 1.54 Å and 2 Eu at 2.40 and 2.46 Å. O3 has 1 P at 1.54 Å and 2 Eu at 2.43 and 2.49 Å. O4 has 1 P at 1.53 Å and 2 Eu at 2.39 and 2.43 Å. The shortest Eu–P distance is 3.10 Å.", "Formation energy: −3.043 eV per atom, from distorted bcc Eu (space group Cmme, antiferromagnetic in r²SCAN+rVV10), black P (space group Cmce; measured enthalpies start from red P or else from white P, which lies higher) and O₂ molecules.", "A moment of about 6 μB marks Eu as trivalent, or nearly so. The real trivalent ion has no moment in its ground state, since its orbital moment, which is left out here, cancels its spin. r²SCAN+rVV10 also puts its one empty majority-spin 4f level at or just above the Fermi level, which closes any real gap or makes it far too narrow.", "Magnetism: ferromagnetic, with a net moment of 6.00 μB per formula unit (μ₀M = 0.994 T). The moments within atomic spheres, whose radii are about 0.4 of each atom's shortest bond and so grow with it, are Eu 5.99, O3 −0.03, O4 −0.04 μB.", "This is the lowest state found from 13 collinear starts. On the structure relaxed from parallel spins, rougher runs with fewer k-points give the states these energies in meV per Eu, by the share of Eu–Eu pairs that are opposed: parallel, 0; all at 4.01 Å, 1/3 at 4.21 Å and all at 5.25 Å, +2.1; half at 4.01 Å, 2/3 at 4.21 Å and half at 5.25 Å, +2.7; half at 4.01 Å, half at 4.21 Å and half at 5.25 Å, +2.9. With the full k-points, and relaxed only where that promised a gain, the best other state lies 2.1 meV per Eu higher. The list leaves out further states, from +3.0 up.", "Band gap (r²SCAN+rVV10): 0.40 eV, indirect, from a point near k = (0.34, 0, 0.24) to the zone-boundary point k = (0.5, 0.5, 0). Both edges belong to the majority spin. The least direct gap within one spin is 0.42 eV, at the zone-boundary point k = (0.5, 0, 0). Here k is in the reciprocal axes of the conventional cell."], "on_the_method": {"caveats": ["A moment of about 6 μB marks Eu as trivalent, or nearly so. The real trivalent ion has no moment in its ground state, since its orbital moment, which is left out here, cancels its spin. r²SCAN+rVV10 also puts its one empty majority-spin 4f level at or just above the Fermi level, which closes any real gap or makes it far too narrow."]}}, "run_times": {"this_calculation": ["The learned potential PET-OMat, first guess at the structure, which DFT may not use (24 atoms): 8 s on 4 vCPUs (AMD EPYC).", "r²SCAN+rVV10 single point, 20 runs (spin-polarised): from 9 s (24 atoms, 40 k-points, light settings) to 76 s (24 atoms, 144 k-points) on 16 vCPUs, summing to 6.7 min.", "r²SCAN+rVV10 relaxation (24 atoms, 72 k-points, spin-polarised, 7 steps): 43 s on 16 vCPUs (AMD EPYC).", "r²SCAN+rVV10 single point with band energies, 2 runs (24 atoms, 144 k-points, spin-polarised): 38 s (bands at 41 k-points) and 71 s (bands at 163 k-points) on 16 vCPUs (Intel Xeon).", "Together these used 2.5 vCPU-hours."]}}